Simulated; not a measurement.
{"formula": "IrPtZnGa", "space_group": "Pmmm", "property": "plasma frequency and Fermi velocity", "method": {"name": "r²SCAN", "program": "The DFT code and BoltzTraP2 26.3.1", "known_error": "In our tests on 28 metals, its plasma frequencies missed the measured ones by 13% in the median and were mostly too high, most of all in the magnets Fe and FeSn, at 1.7 and 2.6 times the measured."}, "notes": ["BoltzTraP2 interpolated the bands from 4008 irreducible k-points. The sums over the Fermi surface are at 300 K, without spin–orbit coupling. The plasma frequency is Drude's, unscreened. All electrons are taken to have one mean free path λ, which isn't calculated. Correlations that make electrons heavier are left out."], "values": {"plasma_frequency_eV": 5.65, "rms_fermi_velocity_1e5_m_per_s": 8.19, "resistivity_times_mean_free_path_1e-16_ohm_m2": 13.6, "lowest_plasma_frequency_eV": 4.43, "highest_plasma_frequency_eV": 6.84, "resistivity_times_mean_free_path_along_best_axis_1e-16_ohm_m2": 8.95, "resistivity_times_mean_free_path_along_worst_axis_1e-16_ohm_m2": 22.5}, "structure": {"cell": {"a": 3.353, "b": 4.06, "c": 4.119}, "sites": [["Ir", "1a", 0, 0, 0], ["Pt", "1g", 0, 0.5, 0.5], ["Zn", "1d", 0.5, 0, 0.5], ["Ga", "1f", 0.5, 0.5, 0]], "relaxed_in": "r²SCAN", "starting_structure": "a calculated one from the Alexandria database"}, "ground_state": {"method": "r²SCAN", "program": "dft", "energy_above_hull_meV_per_atom": 48, "magnetic_order": "none"}, "notes_on_the_results": {"notes": ["The plasma frequency is 6.84 eV along a, 5.42 along b and 4.43 along c, with a root mean square of 5.65. On their own k-mesh, these sums have 0.26 states per eV and atom at the Fermi level.", "The resistivity times λ is 8.95 × 10⁻¹⁶ Ω m² along a, 15.5 along b and 22.5 along c, with a harmonic mean of 13.6."]}, "run_times": {"this_property": ["r²SCAN single point with band energies, 5 runs (4 atoms, 784 k-points): from 10 s (bands at 225 k-points) to 11 s (bands at 320 k-points) on 4 vCPUs (AMD EPYC), summing to 54 s.", "r²SCAN single point with band energies, 3 runs (4 atoms, 784 k-points): from 8 s (bands at 1,450 k-points) to 10 s (bands at 2,004 k-points) on 16 vCPUs (AMD EPYC), summing to 27 s.", "BoltzTraP2, band interpolation and Boltzmann transport, 3 runs (4 atoms, 4 bands): from 9 s (225 irreducible k-points) to 15 s (1,450 irreducible k-points) on 4 vCPUs (Intel Xeon), summing to 33 s.", "BoltzTraP2, band interpolation and Boltzmann transport (4 atoms, 4 bands, 4,008 irreducible k-points): 50 s on 32 vCPUs (AMD EPYC).", "Together these used 40 vCPU-minutes."]}}